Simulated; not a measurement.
{"formula": "InGaO3", "space_group": "R-3", "property": "point defect", "of": {"defect": "Pr on In's site"}, "method": {"name": "HSE06 supercell at one k-point, with the atoms held where r²SCAN left them after a search in PBEsol, and corrected for its size, with the 4f electrons of Pr held in the core, as many as Pr³⁺ has", "program": "VASP 6.6.1, with our DFT code for the band gap and the permittivities, and pydefect 0.10.1 for the correction", "known_error": "This sort of defect wasn't checked systematically, but donors' levels deeper than 0.1 eV were 0.3 eV from measured ones on average, and anion vacancies' 0.5 eV; any level at which the 4f shell of Pr gains or loses an electron is missing, and so is any charge that needs one."}, "notes": ["Charges from +4 to −2 were calculated, in a supercell of 80 atoms whose images lie 10.5 Å apart. There, at one mean-value k-point, away from Γ, VASP relaxed 21 defect structures with PBEsol, and then, with r²SCAN, the best at each charge that the defect held. A relaxation stops, often at its first step in the second functional, once it is predicted to gain under 4 meV more in the first or 8 meV in the second, and that gain is counted. One that runs out of steps may have up to 50 meV left. The size correction (after Kumagai and Oba) uses a static permittivity of 12.1 to 16.2 by axis.", "An electron that might trap itself beside it wasn't sought.", "The remaining notes are on the crystal's structure and ground state.", "The gap of an oxide of Zn, Cd, In or tetravalent Sn in r²SCAN is often half the real one."], "caution": "Some of these results are doubtful; see the notes after them.", "values": {"stable_charges": null, "transition_levels": null}, "structure": {"cell": {"a": 5.226, "c": 14.113}, "sites": [["In", "6c", 0, 0, 0.1382], ["Ga", "6c", 0, 0, 0.3504], ["O", "18f", 0.0223, 0.3797, 0.9216]], "relaxed_in": "r²SCAN", "starting_structure": "a calculated one from the Alexandria database"}, "ground_state": {"method": "r²SCAN", "program": "our DFT code", "energy_above_hull_meV_per_atom": 44, "magnetic_order": "none"}, "notes_on_the_results": {"notes": ["VASP then ran HSE06 on four of the defect's structures and on the perfect cell, with the atoms held. Those are the states that were stable in r²SCAN or might become so, and the hybrid hasn't tested any other charge. The valence-band top is the perfect cell's highest level, moved by r²SCAN's step from its k-point to the true top, and the gap of 3.4 eV is HSE06's by our DFT code.", "Its levels in HSE06 aren't settled, since the study in r²SCAN, with self-interaction taken out, traps a hole on it, and the hybrid binds it less than that study does, and by under 0.6 eV if at all, on a structure from that study.", "Counting from the valence-band top, the study from r²SCAN's energies, in the same gap, has (+4/+1) unsettled at 0.45 eV; (+1/0) at 0.73 eV. That study's energy at a charge of +1 isn't plain r²SCAN's, whose self-interaction tends to spread a carrier. The trapped hole's energy is taken from its orbital, as calculated in the same structure without that carrier. Not all of that study's levels are settled.", "These further numbers aren't settled. By HSE06's own states, at +4, +2, +1 and 0, the metastable (+1/0) lies 0.38 eV above the valence-band top, and (+4/0) lies 0.57 eV above the valence-band top.", "The remaining notes are on the crystal's structure and ground state.", "The crystal lies 44 meV per atom above another structure of this formula, a measured one (COD 4031807) in space group P6_3/mmc."]}, "run_times": {"this_property": ["Our DFT code, r²SCAN single point (10 atoms, 98 k-points): 7 s on 4 vCPUs (AMD EPYC).", "Our DFT code, HSE06 single point with band energies (10 atoms, 98 k-points, bands at 3 k-points): 50 s on 16 vCPUs (AMD EPYC).", "Our DFT code, r²SCAN single point with band energies (10 atoms, 196 k-points, bands at 4 k-points): 9 s on 4 vCPUs (AMD EPYC).", "Our DFT code, r²SCAN DFPT Γ-point phonons, permittivity and Born charges with their ground state (10 atoms, 5×5×5 k-mesh, further k-points of its own for the field's response): 31 s on 16 vCPUs (AMD EPYC).", "pydefect, finite-size charge corrections, 32 runs: 2 to 4 s each on 4 vCPUs, summing to 74 s.", "Its runs, timed or not, include those on the perfect crystal, and the semilocal search for the defect's structures."]}}